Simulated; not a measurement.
{"formula": "NiPd3Cu4", "space_group": "Immm", "property": "relaxed structure and formation energy", "method": {"name": "r²SCAN", "program": "dft", "known_error": "On magnetic metals in our tests, it missed measured formation enthalpies by 0.08 eV per atom and volumes by 2% on average. Its competing phases and elements may have used any of our builds. Put on one zero, their energies agreed within 0.13 meV per atom in nine of ten, but about one magnetic run in fifty ended in another state."}, "notes": ["A learned potential took the relaxation's first steps, and DFT finished it. No distortion of lower symmetry was looked for, except any that an order of spins or orbitals brings, so the crystal may be unstable against one.", "The hull is built from a list of measured and predicted phases of these elements, in the same method. Most of those were relaxed by a learned potential and then loosely by DFT, which in a few left the potential's cell as it was.", "In our tests the cohesive energies of 22 transition metals missed by 0.4 eV per atom on average, and a compound carries its elements' errors in proportion.", "The states at the Fermi level are averaged over about 0.1 eV.", "A label such as Pd1 counts that element's sites, in the structure's order.", "The formation energy is relative to ferromagnetic fcc Ni, fcc Pd (ferromagnetic in r²SCAN, unlike the real metal; the moments lower that metal by about 10 meV per Pd atom) and fcc Cu.", "Our list of phases has no other structure of this formula, so none was compared.", "r²SCAN can give a metal moments that are too large, or that the real one lacks, and can choose the wrong order."], "caution": "Some of these results are doubtful; see the notes after them.", "values": {"formation_energy_eV_per_atom": -0.014, "energy_above_hull_meV_per_atom": 92, "cohesive_energy_eV_per_atom": 4.08, "band_gap_eV": 0.0, "states_at_fermi_level_per_eV_per_atom": 0.63, "unenhanced_sommerfeld_coefficient_mJ_per_K2_per_mol_of_atoms": 1.49, "density_g_per_cm3": 10.28, "volume_Å3_per_atom": 12.76, "magnetic_order": "ferromagnetic", "kind_of_order_is_decided_in_this_method": false, "net_moment_μB_per_formula_unit": 0.83, "dimensions_of_bonding": 3, "is_polar": false, "nearest_neighbours_Å": {"Ni–Cu": 2.43, "Cu–Cu": 2.49, "Ni–Pd": 2.54, "Pd–Cu": 2.57}, "neighbours": {"Ni": "4 Cu at 2.43 Å, 4 Pd at 2.54 Å and 2 Ni at 2.75 Å", "Pd1": "4 Ni at 2.54 Å, 6 Pd (2 at 2.75 and 4 at 2.77 Å) and 4 Cu at 2.93 Å", "Pd2": "8 Cu (4 at 2.57, 2 at 2.59 and 2 at 2.72 Å) and 4 Pd (2 at 2.75 and 2 at 2.77 Å) [anticuboctahedron]", "Cu1": "8 Cu (2 at 2.49, 4 at 2.60 and 2 at 2.75 Å) and 4 Pd (2 at 2.59 and 2 at 2.72 Å) [anticuboctahedron]", "Cu2": "2 Ni at 2.43 Å, 4 Cu (2 at 2.49 and 2 at 2.75 Å) and 6 Pd (4 at 2.57 and 2 at 2.93 Å)"}, "lowest_mixture_of_other_formulas": [{"formula": "Pd3Cu4", "space_group": "R-3", "share_of_atoms": 0.875, "formation_energy_eV_per_atom": -0.121, "structure_is_from": "Alexandria"}, {"formula": "Ni", "share_of_atoms": 0.125}], "energy_above_that_mixture_meV_per_atom": 92}, "structure": {"cell": {"a": 2.745, "b": 4.283, "c": 17.363}, "sites": [["Ni", "2a", 0, 0, 0], ["Pd", "2c", 0.5, 0.5, 0], ["Pd", "4j", 0.5, 0, 0.3615], ["Cu", "4i", 0, 0, 0.2351], ["Cu", "4j", 0.5, 0, 0.1155]], "relaxed_in": "r²SCAN", "before_relaxation": {"source": "a calculated one from the Alexandria database", "space_group": "Immm", "cell": {"a": 2.816, "b": 4.307, "c": 17.454}, "sites": [["Ni", "2a", 0, 0, 0], ["Pd", "2c", 0.5, 0.5, 0], ["Pd", "4j", 0.5, 0, 0.362], ["Cu", "4i", 0, 0, 0.2356], ["Cu", "4j", 0.5, 0, 0.1152]]}}, "notes_on_the_results": {"notes": ["The magnetic order is undecided, since the lowest states are too close to rank with confidence."]}, "run_times": {"relaxation_and_ground_state": ["The learned potential PET-OMat, first guess at the structure, which DFT may not use (8 atoms): 8 s on 4 vCPUs (AMD EPYC).", "r²SCAN single point, 4 runs (8 atoms): from 15 s (80 k-points, spin-polarised) to 43 s (512 k-points, spin-polarised, light settings) on 4 vCPUs (Intel Xeon), summing to 1.9 min.", "r²SCAN single point, 13 runs (spin-polarised): from 9 s (8 atoms, 800 k-points, light settings) to 5.3 min (32 atoms, 196 k-points, light settings) on 16 vCPUs, summing to 13 min.", "r²SCAN relaxation, 2 runs (8 atoms, spin-polarised): 22 s (405 k-points, 6 steps) and 29 s (960 k-points, 4 steps) on 16 vCPUs (Intel Xeon).", "r²SCAN single point with band energies (8 atoms, 960 k-points, bands at 370 k-points, spin-polarised): 46 s on 16 vCPUs (Intel Xeon).", "Together these used 4.1 vCPU-hours."]}}